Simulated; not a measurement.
{"formula": "Y2Pt4Zn3", "space_group": "Cmce", "property": "electric field gradients and quadrupole couplings", "method": {"name": "r²SCAN", "program": "dft", "known_error": "These runs use's own PAW data, which differ from the ground state's."}, "notes": ["The gradients are for atoms at rest. Vzz is the tensor's principal value of largest size. A coupling is the size of eQVzz/h, for the isotope's tabulated quadrupole moment Q (Stone, IAEA, INDC(NDS)-0833, 2021). A site's number counts its element's sites in the structure's order.", "Spin–orbit coupling is left out, which can move the gradients at and beside Pt. In our tests it moved some heavy elements' by next to nothing, and Bi's in Bi₂Se₃ by over half."], "caution": "Some of these results are doubtful; see the notes after them.", "structure": {"cell": {"a": 5.558, "b": 15.134, "c": 7.508}, "sites": [["Y", "8f", 0, 0.111, 0.4129], ["Pt", "8e", 0.25, 0.4411, 0.25], ["Pt", "8f", 0, 0.1778, 0.0264], ["Zn", "4a", 0, 0, 0], ["Zn", "8e", 0.25, 0.2716, 0.25]], "relaxed_in": "r²SCAN", "starting_structure": "a calculated one from the Open Quantum Materials Database"}, "values": {"sites": {"Y": {"Vzz_1e21_V_per_m2": 3.06, "asymmetry": 0.67}, "Pt1": {"Vzz_1e21_V_per_m2": -21.6, "asymmetry": 0.65, "Vzz_axis": "at 42° to its shortest bond (to Zn)"}, "Pt2": {"Vzz_1e21_V_per_m2": -15.7, "asymmetry": 0.29, "Vzz_axis": "at 33° to its shortest bond (to Zn)"}, "Zn1": {"Vzz_1e21_V_per_m2": -6.07, "asymmetry": 0.67, "isotope": "67Zn", "quadrupole_coupling_size_MHz": 17.9, "highest_NQR_line_MHz": 5.0}, "Zn2": {"Vzz_1e21_V_per_m2": 3.13, "asymmetry": 0.38, "isotope": "67Zn", "quadrupole_coupling_size_MHz": 9.22, "highest_NQR_line_MHz": 2.69}}}, "ground_state": {"method": "r²SCAN", "program": "dft", "energy_above_hull_meV_per_atom": 0, "magnetic_order": "none"}, "notes_on_the_results": {"notes": ["By Löwdin's projections in the DFT code, Pt1's d orbitals hold 9.17 electrons, and dxy + dx²−y² − (dxz + dyz)/2 − dz² is +0.06, with z along the axis of Vzz; Pt2's d orbitals hold 9.24 electrons, and dxy + dx²−y² − (dxz + dyz)/2 − dz² is +0.02, with z along the axis of Vzz. These counts move charge from anions to cations, so they compare only between sites with like neighbours, and to about 0.03 electron. A positive imbalance makes Vzz more positive, but uneven p orbitals, which aren't counted, often outweigh it.", "The gradient at Pt1 and Pt2 is what is left of large parts that cancel.", "At Y, Zn1 and Zn2, a coarser mesh of k-points may change the gradient by up to a quarter, or by 0.04 × 10²¹ V/m² where it is small.", "We haven't compared a gradient at Pt1 and Pt2 with measurement, so the known error doesn't cover it."]}, "run_times": {"this_property": ["r²SCAN single point with electric field gradients (18 atoms, 672 k-points): 4.3 min on 4 vCPUs (Intel Xeon).", "r²SCAN single point with electric field gradients on a coarser k-mesh as a check (18 atoms, 320 k-points): 52 s on 4 vCPUs (Intel Xeon).", "r²SCAN single point (18 atoms, 320 k-points): 41 s on 16 vCPUs (Intel Xeon).", "Together these used 32 vCPU-minutes."]}}